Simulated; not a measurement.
{"subject": "Segregation of Ti in place of Si to the (103)[010] symmetric tilt boundary of MoSi2 (C11b)", "series": ["Guests in place of Si at the (103)[010] symmetric tilt boundary of MoSi2 (C11b), in which the guest changes", "Ti in place of Si at the grain boundaries of MoSi2 (C11b), in which the boundary changes"], "method": "Plane-wave PAW r²SCAN in our DFT code, at a cutoff of 450 eV, with no spin–orbit coupling, zero-point energy or entropy. The periodic cell has 180 sites and one guest for every 0.99 nm² of the boundary, 10.1 Å from its images. Its size is fixed, and its second boundary, whose atoms are held, is 12.1 Å away. The learned potential PET-MAD proposed forms at the boundary from 36 starts. r²SCAN relaxed 4 of those forms, mostly the likeliest to be lowest. The perfect crystal, in a cell of 81 sites, was searched likewise. Throughout, the perfect crystal included, the guest replaces one Si atom. It may prefer another sort of site, which isn't compared here. A guest beside a vacancy wasn't tried, and a large one may lie lower there. Relaxations ran to 0.015 eV/Å, looser than the program's default, on 4 k-points with a Gaussian smearing of 0.25 eV. Each energy is a single point on 24 k-points, at a smearing of 0.15 eV, with a search for lower electronic states, extrapolated to no smearing. In those the program solves a few k-points and interpolates to the rest, which isn't its default, and the search's trials take a coarser mesh. The other cells' meshes are about as dense. The other methods are such single points on r²SCAN's lowest structures, scaled to their own volume of MoSi2: PBEsol (330 eV, lengths × 0.9978) and RPBE (330 eV, lengths × 1.0101). Neighbours are an element's atoms up to 1.25 times as far as its nearest. A segregation energy is a form's energy less that of the guest's lowest form in the perfect crystal, so a negative one means that the boundary binds it. The perfect crystal's lowest form was also relaxed in r²SCAN in a cell of 432 sites. That changes its lowest energy by -0.02 eV in r²SCAN, -0.01 eV in PBEsol and -0.01 eV in RPBE, and the segregation energies count from there. Whether the guest would dissolve or precipitate isn't tested.", "known_errors": "In our tests on 6 cases in conducting compounds, twice the area moved the lowest segregation energy by 0.03 eV on average (3% of the mean size, and at most 0.05 eV), and the change in the work of separation by 0.02 eV on average (2% of the mean size, and at most 0.03 eV). Harder searches on other potentials found a form over 0.05 eV lower, in the bulk or at the boundary, in 1 of 20 random cases, and on the faces in 1 of 20. The wider cells were of NiAl, RuAl and TiN, the searches were in those, ZrN and TaN, and neither had a silicide or an antisite. In MoSi2 and WSi2 a defect's energy can converge slowly with the cell's size. So a weak binding's sign may differ at a lower coverage. ", "lab_check": "Too few measurements could be compared to pass or fail our segregation energies in conducting compounds. Against the only one, a loosely measured free energy in NiAl, r²SCAN bound the guest too strongly, by 438% of the measured size.", "clean_boundary": {"method": "r²SCAN", "crystal": "C11b", "disorientation_deg": 78.4, "energy_J_m2": 0.788, "excess_volume_A": -0.0, "work_of_separation_J_m2": 4.03, "roomiest_hole_radius_A": 1.75, "roomiest_hole_radius_in_the_bulk_A": 1.73, "repeat_in_coincidence_cells": 1, "found_by": "A search of 3,470 trials on interatomic potentials, ranked by the learned PET-MAD, varied the grains' slide, the boundary's number of atoms and its repeat, at the crystal's composition. r²SCAN relaxed the lowest candidates, and this is the lowest of those that ended soundly, or the simplest that ties with it."}, "in_the_perfect_crystal": [{"form": "in place of Si", "r²SCAN": {"site_without_the_guest": {"neighbours": "9 Si at a mean 2.88 Å and 5 Mo at a mean 2.60 Å", "Voronoi_volume_A3": 13.4}, "guest_to_neighbours_A": {"Si": [2.61, 2.66, 2.66, 2.66, 2.66, 3.17, 3.17, 3.17, 3.17], "Mo": [2.63, 2.66, 2.66, 2.66, 2.66]}, "guest_Voronoi_volume_A3": 13.9, "largest_move_of_the_host_A": 0.05, "guest_Bader_charge_e": 1.32, "guest_Hirshfeld_moment_muB": 0.0}, "PBEsol": {"guest_Hirshfeld_moment_muB": 0.0}, "RPBE": {"guest_Hirshfeld_moment_muB": 0.0}}], "at_the_boundary": [{"form": "in place of Si, on the plane", "such_places_per_nm2": 5.04, "r²SCAN": {"site_without_the_guest": {"neighbours": "6 Si at a mean 2.82 Å and 6 Mo at a mean 2.60 Å", "Voronoi_volume_A3": 13.4}, "guest_to_neighbours_A": {"Si": [2.58, 2.58, 2.72, 2.72, 2.99, 2.99, 3.16, 3.16], "Mo": [2.66, 2.66, 2.66, 2.66, 2.79, 2.79]}, "guest_Voronoi_volume_A3": 14.0, "largest_move_of_the_host_A": 0.12, "guest_Bader_charge_e": 1.27, "guest_Hirshfeld_moment_muB": 0.0, "segregation_energy_eV": -1.5}, "PBEsol": {"guest_Hirshfeld_moment_muB": 0.0}, "RPBE": {"guest_Hirshfeld_moment_muB": 0.0}}, {"form": "in place of Si, 2.0 Å from the plane", "such_places_per_nm2": 10.09, "r²SCAN": {"site_without_the_guest": {"neighbours": "8 Si at a mean 2.83 Å and 5 Mo at a mean 2.61 Å", "Voronoi_volume_A3": 13.3}, "guest_to_neighbours_A": {"Si": [2.61, 2.61, 2.63, 2.66, 2.68, 3.15, 3.17, 3.18, 3.19], "Mo": [2.64, 2.65, 2.66, 2.67, 2.67]}, "guest_Voronoi_volume_A3": 13.8, "largest_move_of_the_host_A": 0.08, "guest_Bader_charge_e": 1.31, "guest_Hirshfeld_moment_muB": 0.0, "segregation_energy_eV": -0.62}}, {"form": "in place of Si, on the plane", "such_places_per_nm2": 5.04, "r²SCAN": {"site_without_the_guest": {"neighbours": "4 Mo at a mean 2.61 Å and 10 Si at a mean 2.85 Å", "Voronoi_volume_A3": 13.5}, "guest_to_neighbours_A": {"Mo": [2.64, 2.64, 2.66, 2.66], "Si": [2.64, 2.65, 2.67, 2.67, 2.7, 2.7, 3.16, 3.16, 3.17, 3.17]}, "guest_Voronoi_volume_A3": 14.0, "largest_move_of_the_host_A": 0.07, "guest_Bader_charge_e": 1.28, "guest_Hirshfeld_moment_muB": 0.0, "segregation_energy_eV": -0.38}}, {"form": "in place of Si, 2.0 Å from the plane", "such_places_per_nm2": 10.09, "r²SCAN": {"site_without_the_guest": {"neighbours": "9 Si at a mean 2.87 Å and 5 Mo at a mean 2.61 Å", "Voronoi_volume_A3": 13.3}, "guest_to_neighbours_A": {"Si": [2.6, 2.63, 2.63, 2.68, 2.69, 3.09, 3.17, 3.17, 3.21], "Mo": [2.63, 2.64, 2.64, 2.69, 2.7]}, "guest_Voronoi_volume_A3": 13.9, "largest_move_of_the_host_A": 0.11, "guest_Bader_charge_e": 1.31, "guest_Hirshfeld_moment_muB": 0.0, "segregation_energy_eV": -0.35}}], "lowest_form": {"segregation_energy_eV": {"r²SCAN": -1.5, "PBEsol": -1.45, "RPBE": -1.36}, "agreement": "The methods agree on the sign. In r²SCAN, PBEsol and RPBE the boundary binds the guest. They span 0.14 eV, or 9% of the largest.", "second_code": "On the same structures and the relaxations' k-points, VASP's r²SCAN differs from our DFT code's by +0.003 eV, or 0.2% of the value."}, "cohesion": {"method": "The cell is parted at the weakest cut that was found for the clean boundary (others may be as weak) by 13 Å of vacuum, with a dipole correction, and relaxed. The change in the work of separation is the guest's energy on the faces less that in its lowest form at the boundary (Rice and Wang's measure), so a positive one strengthens it and a negative one embrittles it. This is ideal brittle parting, with no plasticity, and it matters only as far as the guest gathers there. r²SCAN relaxed 3 of the potential's forms on the faces.", "lab_check": "Too few measurements could be compared to pass or fail our changes to cohesion in conducting compounds. r²SCAN had the right sign for 0 of 2 guests that mechanical tests find to strengthen NiAl's boundaries, or for 2 of 2 with the guest left where the cut finds it. No other compound was checked.", "with_the_guest_in_its_lowest_form_on_or_just_under_either_face": {"form": "in place of Si, in the outermost plane of a face that ends in Mo and Si", "r²SCAN": {"site_without_the_guest": {"neighbours": "5 Si at a mean 2.89 Å and 4 Mo at a mean 2.61 Å"}, "guest_off_that_site_A": 0.39, "guest_to_neighbours_A": {"Si": [2.6, 2.6, 2.85, 2.98, 3.02, 3.02], "Mo": [2.72, 2.72, 2.86, 2.86]}, "largest_move_of_the_host_A": 0.26, "guest_Bader_charge_e": 1.22, "guest_Hirshfeld_moment_muB": 0.13, "change_in_work_function_eV": -0.18, "segregation_energy_eV": -1.35}, "PBEsol": {"guest_Hirshfeld_moment_muB": 0.0}, "RPBE": {"guest_Hirshfeld_moment_muB": 0.0}, "change_in_work_of_separation_eV_per_guest": {"r²SCAN": 0.16, "PBEsol": 0.19, "RPBE": 0.13}, "at_this_coverage": {"r²SCAN": {"J_m2": 0.03, "percent_of_the_clean_work": 0.6}}, "agreement": "The methods agree on the sign. In r²SCAN, PBEsol and RPBE it raises the work of separation of the boundary. They span 0.06 eV, or 32% of the largest."}, "with_the_guest_left_where_that_cut_finds_it": "the same form"}, "structure": {"about": "The lowest form at the boundary, relaxed in r²SCAN, in Å, from the guest outwards. The boundary is normal to z.", "cell": [[8.004, 6.192, 0.0], [-8.004, 6.192, 0.0], [0.0, 0.0, 24.246]], "atoms": "Ti 0.00 0.00 0.00; Si -1.68 1.95 0.00; Si 1.68 1.95 0.00; Mo -1.63 0.19 -2.09; Mo 1.63 0.19 2.09; Mo -1.64 0.19 2.09; Mo 1.64 0.19 -2.09; Si 0.00 -1.84 2.00; Si 0.00 -1.84 -2.00; Mo -1.60 -2.29 0.00; Mo 1.60 -2.29 0.00; Si 0.00 2.21 2.01; Si 0.00 2.21 -2.01; Si -3.15 -0.28 0.00; Si 3.15 -0.28 0.00; Mo 0.00 3.91 0.00; Si 0.00 0.60 4.06; Si 0.00 0.60 -4.06; Si -3.19 -1.86 -2.03; Si 3.19 -1.86 2.03; Si -3.20 -1.86 2.03; Si 3.20 -1.86 -2.03; Si 0.00 -4.31 0.00; Si -3.22 2.25 -2.04; Si 3.22 2.25 2.04; Si -3.23 2.25 2.04; Si 3.23 2.25 -2.04; Si -1.60 -1.47 -4.07; Si 1.60 -1.47 4.07; Si -1.60 -1.47 4.07; Si 1.60 -1.47 -4.07; Si -1.59 -3.94 -2.02; Si 1.59 -3.94 2.02; Si -1.60 -3.94 2.02; Si 1.60 -3.94 -2.02; Si -1.59 4.33 -2.02; Si 1.59 4.33 2.02; Si -1.60 4.33 2.02; Si 1.60 4.33 -2.03; Mo -1.60 2.66 -4.04; Mo 1.60 2.66 4.04; Mo -1.60 2.66 4.04; Mo 1.61 2.66 -4.04; Si -4.81 1.88 0.00; Si 4.81 1.88 0.00; Si -3.21 0.62 -4.04; Si 3.21 0.62 4.04; Si -3.21 0.61 4.04; Si 3.22 0.62 -4.04; Mo -4.80 0.19 -2.02; Mo 4.80 0.19 2.02; Mo -4.81 0.19 2.02; Mo 4.81 0.19 -2.02; Mo -4.79 -2.28 0.00; Mo 4.80 -2.28 0.00; Mo 0.00 -3.52 -4.04; Mo 0.00 -3.52 4.04; Mo 0.00 -1.05 6.08; Mo 0.00 -1.05 -6.08; Si 0.00 4.71 4.06; Si 0.00 4.71 -4.06; Mo -3.19 -3.53 -4.05; Mo 3.19 -3.53 4.05; Mo -3.20 -3.53 4.05; Mo 3.20 -3.53 -4.05; Mo -0.01 -6.00 2.03; Mo 0.01 -6.00 -2.03; Si -1.60 1.01 -6.09; Si 1.60 1.01 6.09; Si 1.61 1.01 -6.09; Si -1.61 1.01 6.09; Si -6.40 -0.27 0.00; Si 6.40 -0.27 0.00; Si -4.80 -1.47 -4.06; Si 4.80 -1.47 4.06; Si -4.81 -1.47 4.06; Si 4.81 -1.47 -4.06; Si 0.00 3.09 -6.05; Si 0.00 3.09 6.05; Mo -3.20 -1.05 -6.07; Mo 3.20 -1.05 6.07; Mo 3.21 -1.05 -6.07; Mo -3.21 -1.05 6.07; Si -1.59 -3.10 -6.06; Si 1.60 -3.10 6.06; Si 1.60 -3.10 -6.06; Si -1.60 -3.10 6.06; Si -3.20 3.09 -6.05; Si 3.20 3.09 6.05; Si -3.21 3.09 6.05; Si 3.21 3.09 -6.05; Si -6.40 0.61 -4.03; Si 6.40 0.61 4.03; Si -6.41 0.61 4.03; Si 6.41 0.61 -4.03; Si -4.80 1.01 -6.08; Si 4.80 1.01 6.08; Si 4.81 1.01 -6.08; Si -4.81 1.01 6.08; Si 0.00 -5.18 -6.08; Si 0.00 -5.18 6.08; Mo 0.00 1.44 -8.09; Mo 0.00 1.44 8.09; Si -1.60 -0.62 -8.08; Si 1.60 -0.62 8.08; Si 1.61 -0.62 -8.08; Si -1.61 -0.62 8.08; Si 0.00 -2.71 -8.10; Si 0.00 -2.71 8.10; Mo -3.20 1.44 -8.09; Mo 3.20 1.44 8.09; Mo 3.21 1.44 -8.09; Mo -3.21 1.44 8.09; Mo -6.40 -1.05 -6.07; Mo 6.40 -1.05 6.07; Mo -6.41 -1.05 6.07; Mo 6.41 -1.05 -6.07; Si -1.60 3.49 -8.10; Si 1.60 3.49 8.10; Si 1.60 3.49 -8.10; Si -1.61 3.49 8.10; Si 3.20 -2.71 8.10; Si -3.20 -2.71 -8.10; Si 3.21 -2.71 -8.10; Si -3.21 -2.71 8.10; Si -4.80 -0.62 -8.07; Si 4.80 -0.62 8.07; Si 4.81 -0.62 -8.07; Si -4.81 -0.62 8.07; Mo -1.60 -4.76 -8.09; Mo 1.60 -4.76 8.09; Mo 1.60 -4.76 -8.09; Mo -1.60 -4.76 8.09; Si 0.00 5.57 -8.07; Si 0.00 5.57 8.07; Si 0.00 -0.23 -10.11; Si 0.00 -0.23 10.11; Si 1.60 1.85 10.11; Si -1.60 1.85 -10.11; Si 1.61 1.85 -10.11; Si -1.61 1.85 10.11; Mo 1.59 -2.28 10.11; Mo -1.59 -2.28 -10.11; Mo 1.61 -2.28 -10.11; Mo -1.61 -2.28 10.11; Si 3.20 -0.23 10.11; Si -3.20 -0.23 -10.11; Si 3.21 -0.23 -10.11; Si -3.21 -0.23 10.11; Mo 0.01 3.91 -10.10; Mo -0.01 3.91 10.10; Si 0.00 -4.34 -10.11; Si 0.00 -4.34 10.11; Si 4.80 1.85 10.11; Si -4.80 1.85 -10.11; Si 4.81 1.85 -10.11; Si -4.81 1.85 10.11; Mo -4.79 -2.28 -10.10; Mo 4.79 -2.28 10.10; Mo 4.81 -2.28 -10.10; Mo -4.81 -2.28 10.10; Si 6.40 -0.23 10.11; Si -6.40 -0.23 -10.10; Si 6.41 -0.23 -10.10; Si -6.41 -0.23 10.10; Mo 1.60 0.20 12.12; Mo -1.60 0.20 12.12; Si 0.00 -1.81 12.12; Si 0.00 2.22 12.12; Si 3.20 -1.81 12.12; Si -3.20 -1.81 12.12; Si 3.20 2.22 12.12; Si -3.20 2.22 12.12; Si 1.60 -3.97 12.12; Si -1.60 -3.97 12.12; Si 1.60 4.38 12.12; Si -1.60 4.38 12.12; Mo 4.80 0.20 12.12; Mo -4.80 0.20 12.12; Mo 0.00 -5.99 12.12"}, "run_times": ["relaxations with the learned potential PET-MAD, which propose the guest's sites, 3 runs (81 to 180 atoms): 58 to 151 s each on 16 vCPUs (AMD EPYC, Intel Xeon).", "r²SCAN relaxation in our DFT code, 14 runs (81 to 180 atoms): 65 to 885 s each on 8 vCPUs (AMD EPYC, AMD EPYC 9755, Intel Xeon, Intel Xeon 6975P-C).", "r²SCAN single point, with a search for lower electronic states, in our DFT code, 4 runs (81 atoms): 231 to 336 s each on 8 vCPUs (AMD EPYC).", "PBEsol stresses of the perfect crystal, for its lattice, in our DFT code (3 atoms): 20 s on 16 vCPUs (AMD EPYC).", "PBEsol single point, with a search for lower electronic states, in our DFT code, 4 runs (81 atoms): 110 to 169 s each on 8 vCPUs (AMD EPYC).", "RPBE stresses of the perfect crystal, for its lattice, in our DFT code (3 atoms): 19 s on 16 vCPUs (AMD EPYC).", "RPBE single point, with a search for lower electronic states, in our DFT code, 4 runs (81 atoms): 131 to 141 s each on 8 vCPUs (AMD EPYC).", "r²SCAN single point, with a search for lower electronic states, in our DFT code, 2 runs (180 atoms): 28 to 52 s each on one H200.", "r²SCAN single point, with a search for lower electronic states, in our DFT code, 7 runs (180 to 432 atoms): 32 to 120 s each on one H100.", "PBEsol single point, with a search for lower electronic states, in our DFT code, 6 runs (180 to 432 atoms): 19 to 50 s each on one H100.", "RPBE single point, with a search for lower electronic states, in our DFT code, 6 runs (180 to 432 atoms): 20 to 31 s each on one H100.", "rev-vdW-DF2 stresses of the perfect crystal, for its lattice, in our DFT code (3 atoms): 36 s on 16 vCPUs (Intel Xeon).", "rev-vdW-DF2 single point, with a search for lower electronic states, in our DFT code, 2 runs (81 atoms): 227 to 442 s each on 8 vCPUs (AMD EPYC, Intel Xeon).", "r²SCAN relaxation in our DFT code (432 atoms): 16 s on one H100.", "rev-vdW-DF2 single point, with a search for lower electronic states, in our DFT code, 2 runs (432 atoms): 24 to 33 s each on one H100."]}